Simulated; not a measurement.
{"formula": "ScTaCo2", "space_group": "P4/mmm", "property": "magnetic ground state among collinear orders", "method": {"name": "r²SCAN", "program": "dft", "known_error": "On metals of V to Ni other than oxides and halides in our tests, it told rightly whether a magnet has a net moment or is an antiferromagnet in 82 of 96, made strong magnets' net moments 14% too large on average, and gave moments to 13 of 22 that have no magnetic order. Its competing phases and elements may have used any of our builds. Put on one zero, their energies agreed within 0.13 meV per atom in nine of ten, but about one magnetic run in fifty ended in another state."}, "notes": ["The moments are spins alone, and a site's is that within a sphere whose radius is about 0.4 of its atom's shortest bond.", "The values with spin–orbit coupling rest on a further run, with no atom moved and the spins started along c. All the others leave it out.", "The polarisation is averaged over about 0.1 eV.", "Moments that are too large can reverse the polarisation's sign, as they do in iron.", "In our tests r²SCAN made most magnetic metals' net moments too large, a few by over half. A weak moment can be several times too large, and even a large one may not be real."], "caution": "Some of these results are doubtful; see the notes after them.", "structure": {"cell": {"a": 3.084, "c": 6.339}, "sites": [["Sc", "1a", 0, 0, 0], ["Ta", "1b", 0, 0, 0.5], ["Co", "2h", 0.5, 0.5, 0.2716]], "relaxed_in": "r²SCAN", "starting_structure": "a calculated one from the Alexandria database"}, "values": {"magnetic_order": "ferromagnetic", "kind_of_order_is_decided_in_this_method": false, "net_moment_μB_per_formula_unit": 2.02, "magnetisation_T": 0.39, "site_moments_μB": {"Sc": -0.21, "Ta": -0.09, "Co": 1.4}, "spin_polarisation_at_fermi_level_percent": 75, "with_spin_orbit": {"sizes_of_spin_moments_μB": {"Sc": 0.2, "Co": 1.4}, "net_spin_moment_μB_per_formula_unit": 2.03}, "without_it_on_the_same_k_points": {"sizes_of_spin_moments_μB": {"Sc": 0.21, "Co": 1.4}, "net_spin_moment_μB_per_formula_unit": 2.03}, "list_of_orders": [{"order": "parallel spins", "energy_meV_per_magnetic_atom": 0}, {"order": "spins opposed in all of the Co–Co pairs at 2.90 Å, none at 3.08 Å and none at 3.44 Å", "energy_meV_per_magnetic_atom": 7.6}, {"order": "spins opposed in all of the Co–Co pairs at 2.90 Å, half at 3.08 Å and none at 3.44 Å", "energy_meV_per_magnetic_atom": 45}, {"order": "spins opposed in none of the Co–Co pairs at 2.90 Å, half at 3.08 Å and none at 3.44 Å", "energy_meV_per_magnetic_atom": 71}]}, "ground_state": {"method": "r²SCAN", "program": "dft", "energy_above_hull_meV_per_atom": 0}, "notes_on_the_results": {"notes": ["By their coarse meshes of k-points, the list's energies can be several meV off.", "The magnetic order is undecided, since the lowest states are too close to rank with confidence. One of them has opposed spins and no net moment, and the values are for another.", "This is the lowest state found from 13 collinear starts. The list's distances and energies, per Co, are from rougher runs with fewer k-points, on the structure relaxed from parallel spins. With the two compared states relaxed and with the full k-points, the best other state lies 2.9 meV per Co higher. The best other state turns over less often than the simplest orders do, as with two layers up and two down, or unevenly, as with one spin in four. Against parallel spins, the lowest of the simplest lies at +66 meV per Co with the full k-points. The list leaves out further states, from +89 up."]}}